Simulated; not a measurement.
{"fragment": "Si2H6", "formula": "Si2H6", "covered_by": "CH2CHCH2*, 6 in the cell, or 3.8 a nm²", "face": "PtSi(011)", "about": "Part of a network of reactions for the thermal atomic layer deposition of PtSi on itself. The slab was cut from the crystal at rev-vdW-DF2's lattice (a = 5.657, b = 3.626, c = 5.967 Å), and is 8.2 Å thick, with its lowest 50% of atoms held and Si outermost. In rev-vdW-DF2 it had the lowest surface energy of 37 endings of 9 low-index faces that aren't polar, each in its smallest cell, at chemical potentials midway between those of the film's equilibria with its two neighbouring solids. In rev-vdW-DF2's tests of this slab with Cl, CO and an adatom, a finer k-mesh than the energies' moved an energy of adsorption by up to 0.02 eV (1.4%), and more held layers by 0.11 eV (9.7%), where the percentages are of those energies' mean size.", "method": "Plane-wave PAW DFT in our DFT code. rev-vdW-DF2 made the structures and vibrations, from starts that learned potentials proposed, and r²SCAN+rVV10, optB88-vdW and RPBE are single points on those structures. optB88-vdW is close kin to rev-vdW-DF2, so their agreement shows little. RPBE has no dispersion, so it binds large fragments too weakly, to the slab and to each other. A star marks what is adsorbed. Energies are electronic, with no zero-point energy unless they say so. PET-MAD ran with D3 dispersion. The slab is Pt48Si48, with its lowest 48 atoms held, in a cell of 1.58 nm² by 27.5 Å, with a dipole correction. Its k-mesh is 2×2 shifted for structures and 2×2 shifted for energies, which are extrapolated from a Gaussian smearing of 0.2 eV. Each energy had a search for lower electronic states. rev-vdW-DF2's also tested for a magnet, and the other methods have spin only where it found one. In a bond or a structure the slab's atoms are marked (s) and the layer's (l), and z is from the slab's highest atom under the layer alone. Atoms count as bonded within 1.22 times the sum of their covalent radii plus 0.1 Å, and hollows of different stacking aren't told apart. Wavenumbers are with the slab held still, so by the reduced mass the stretch of a bond to one of its atoms is too low, by up to about half where that atom is much the lighter. The layer is held still too, so the stretch of a heavy atom's bond to one of its light atoms can be several times too low. The layer's copies are spectators, and whatever the equation names is added to them. Every structure has that same count, which stay whole on the slab but are arranged anew, and its energy is taken against the layer alone, as its own search arranged it, which needn't be the lowest way. What is added can squeeze the spectators into the rest of a small cell, which can cost more than on a wide face at this coverage. Only a metal atom that is added, bare or in a complex, may bond to spectators, and not if one of its ligands is their like. Any other bond to one counts as another species, and so as another step. Whether such a layer would form, or last at a process's temperature, isn't tested here.", "the_layer_alone_in_rev-vdW-DF2": {"copies_by_their_bonds": {"C to 1 Si": 4, "C to 1 Pt; C to 1 Si (×2)": 2}}, "known_errors": ["Against 9 binding energies of H, O and small molecules on Ru, Rh and Ir, derived from measurements, the mean absolute error was 0.33 eV (29% of the mean size) in rev-vdW-DF2, 0.49 (43%) in r²SCAN+rVV10, 0.33 (29%) in optB88-vdW and 0.29 (25%) in RPBE. In rev-vdW-DF2, all of them were too strong. RPBE's error is mostly that of NH₃ and two alkanes, which it binds too weakly or not at all. In rev-vdW-DF2, 7 differences between them of over 0.2 eV (0.61 on average) were 25% off, and 100% had the right sign. So rev-vdW-DF2 missed our pass mark (0.2 eV and 25%, with differences under 50% off and 85% right in sign). Trends between faces are barely tested. No measured case had a halogen, a precursor or a large ligand, or was on Mo or a compound.", "That check is of clean faces. Among spectators only two values were checked, water's binding among O on Ru and CO's barrier to burning among O on Rh (with 0.44 of a layer, against the measured 0.5), and the mean absolute error was 0.18 eV (20% of the mean size) in rev-vdW-DF2, 0.33 (37%) in r²SCAN+rVV10, 0.18 (21%) in optB88-vdW and 0.27 (30%) in RPBE. These are too few for a pass.", "A lower arrangement may exist. A fragment that is no step's reactant has seldom had such a start.", "Of 161 random states and tops on covered faces, a search twice as long from another seed found one lower by over 0.1 eV for 29 (18%), by 1.12 eV at most, and only a higher one for 25. It found one for 1 of the 2 that had none.", "In 14 random cases with no spin in the narrower cells, VASP's r²SCAN+rVV10 gave the saddles' heights over their two ends within 0.008 eV of this program's on average (1.0% of their mean size), and 0.04 eV at worst."], "search": "The learned potential PET-MAD relaxed 56 starts, and then 32 changes to the lowest. The starts brought the free molecule down onto the layer or into a hole in it, or took its poses from the clean face, so a lower form may lie behind a barrier. Another learned potential relaxed the lowest again. DFT relaxed 5 of the proposed structures.", "reaction": "Si2H6(g) → Si2H6*", "its_energy_eV": {"covered": {"rev-vdW-DF2": -0.38, "r²SCAN+rVV10": -0.38, "optB88-vdW": -0.52, "RPBE": 0.3, "range": "0.82 eV, 208% of their mean size (0.14 eV without RPBE)", "signs": "differ, but only by RPBE's"}, "clean": {"rev-vdW-DF2": -0.35, "r²SCAN+rVV10": -0.37, "optB88-vdW": -0.44, "RPBE": 0.22}}, "rise_from_the_clean_face_eV": {"rev-vdW-DF2": -0.03, "r²SCAN+rVV10": -0.01, "optB88-vdW": -0.08, "RPBE": 0.08, "range": "0.16 eV, of values near zero (0.07 eV without RPBE)", "signs": "differ, but only by RPBE's"}, "in_rev-vdW-DF2": {"bonded": "it lies clear of the slab", "bonded_on_the_clean_face": "no bond to the slab", "bonds_to_the_slab_Å": "none, and the nearest contact is 3.30 Å", "own_bonds_Å": {"Si1–H2": 1.49, "Si1–H3": 1.49, "Si1–H4": 1.5, "Si1–Si5": 2.35, "Si5–H6": 1.5, "Si5–H7": 1.49, "Si5–H8": 1.5}, "bader_charge_e": 0.0, "bader_charges_e": {"Si1": 1.94, "H2": -0.64, "H3": -0.65, "H4": -0.65, "Si5": 1.93, "H6": -0.64, "H7": -0.65, "H8": -0.65}, "work_function_eV": {"the_layer_alone": 4.15, "with_it": 4.17}, "wavenumbers_cm-1": "37 45 51 65 80 129 182 365 375 417 605 610 810 885 909 910 923 924 2119 2142 2147 2155 2159 2167", "to_the_nearest_spectators_Å": ["H7–H(l) 2.28", "H4–H(l) 2.55", "Si5–H(l) 3.06"], "structure_Å": "Si1 0.00 0.00 4.77; H2 -1.30 0.72 4.93; H3 0.49 -0.40 6.12; H4 -0.24 -1.24 3.97; Si5 1.57 1.39 3.71; H6 1.26 1.54 2.26; H7 2.94 0.80 3.84; H8 1.59 2.73 4.36; H(l) 4.42 -0.94 3.80; H(l) -1.94 -1.72 2.14; H(l) 1.46 -1.02 1.83"}, "run_times": ["a search for a fragment's layers with the learned potential PET-MAD (208 atoms): 12,442 s on 16 vCPUs (AMD EPYC).", "anneals by molecular dynamics, and relaxations with a learned potential, and not DFT (144 atoms): 141 s on one shared H100.", "relaxations with a learned potential, and not DFT, 2 runs (144 to 152 atoms): 2 to 5 s each on one shared H100.", "rev-vdW-DF2 relaxation of a slab in our DFT code, 9 runs (144 to 152 atoms): 221 to 935 s each on 16 vCPUs (AMD EPYC, Intel Xeon).", "rev-vdW-DF2 single point on a slab in our DFT code, with a search for lower electronic states, 3 runs (144 to 152 atoms): 88 to 1,140 s each on 16 vCPUs (AMD EPYC, Intel Xeon).", "a search for a fragment's poses with the learned potential PET-MAD (104 atoms): 205 s on 16 vCPUs (AMD EPYC).", "a search for a fragment's poses among spectators with the learned potential PET-MAD (152 atoms): 1,361 s on 16 vCPUs (Intel Xeon).", "r²SCAN+rVV10 single point on a slab in our DFT code, with a search for lower electronic states, 2 runs (144 to 152 atoms): 264 to 573 s each on 16 vCPUs (AMD EPYC, Intel Xeon).", "optB88-vdW single point on a slab in our DFT code, with a search for lower electronic states, 2 runs (144 to 152 atoms): 58 to 92 s each on 16 vCPUs (AMD EPYC, Intel Xeon).", "RPBE single point on a slab in our DFT code, with a search for lower electronic states, 2 runs (144 to 152 atoms): 64 to 120 s each on 16 vCPUs (AMD EPYC, Intel Xeon).", "rev-vdW-DF2 force constants of an adsorbate by finite differences in our DFT code, 2 runs (152 atoms): 917 to 1,122 s each on 16 vCPUs (Intel Xeon)."]}